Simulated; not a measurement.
{"material": "P6₃/mmc Er(0001) on Pm-3m NbRh₃(111)", "family": "joints between two conductors", "design": {"substrate": "NbRh3", "film": "Er", "fit": 1}, "method": "One abrupt interface between two stoichiometric slabs in vacuum, at 0 K, with the film strained to the substrate. Indices are on the axes of each space group's standard setting. Each crystal was relaxed beforehand in r²SCAN+rVV10 in VASP. The learned potential PET-MAD ranked its faces and endings, and with D3 chose the arrangement, and but for magnetic metals and some other magnets set the film's thinning and inner displacements and each slab's far face, which DFT holds as they are. r²SCAN+rVV10 in our DFT code (PAW, 480 eV, dipole correction) relaxed up to 6 Å on each side of the interface, and the same atoms of each slab alone, for up to three pairs of endings. The values are those of the pair with the highest work of separation less the cost of its two cuts, which is the potential's less what the bare slabs gain in DFT.", "check_against_measurements": {"summary": "The works were compared with published values for 30 pairs. The 6 pairs of solid elements, whose values rest on estimated surface energies, were 0.27 J/m² off (root mean square), but the 24 of a metal on a carbide, nitride or boride, mostly measured as liquid drops and then raised by 28% (the median by which the solid metals' calculated surface energies exceed their liquids' measured surface tensions), were 1.3 J/m² too high on average, and their differences hardly beat predicting none (1.15 against 1.26 J/m²). The work functions of 41 faces, nearly all of elements, were 0.31 eV off, and 0.11 eV too low on average. Works between other compounds, and the distance, are unchecked. About a fifth of the library was added after this comparison: most of its magnets, ordered alloys and semimetals, every crystal of over 24 atoms, and those with Pr, Nd or a noble gas.", "properties": {"work of separation": {"bar": "missed, with an error in a change of 1.18 J/m², against a bar of 0.45 and 1.44 for predicting no change", "least_change_taken_as_resolved": "1.45 J/m²"}, "contact potential": {"bar": "missed, with an error in a change of 0.41 eV, against a bar of 0.30 and 0.82 for predicting no change", "least_change_taken_as_resolved": "0.45 eV"}}}, "known_limit": "Where our DFT code holds a lanthanide's 4f shell in the core, it uses pslibrary's PAW files with an added f projector. That projector was set by agreement with VASP, so a repeat in VASP isn't wholly independent.", "warnings": ["The 4f electrons of Er are held in the core, as for a trivalent atom, by pslibrary's PAW files with an added f projector that was set by agreement with VASP.", "Nothing tests how far the two crystals would react in time, or whether this interface could be grown. Other faces, endings or oxygen contents can give very different values."], "substrate": {"formula": "NbRh3", "space_group": "Pm-3m", "lattice_lengths_A": [3.86, 3.86, 3.86], "face": "(111)", "cells_in_the_ending": 1, "outer_planes_before_relaxing": "NbRh₃, NbRh₃ at 2.2 Å", "on_the_relaxed_bare_face": "each element's outermost atom lies at a depth of 0.0 Å for Rh and 0.1 Å for Nb", "bare_work_function_eV": 5.06}, "film": {"formula": "Er", "space_group": "P6_3/mmc", "lattice_lengths_A": [3.568, 3.568, 5.516], "face": "(0001)", "cells_in_the_ending": 1, "outer_planes_before_relaxing": "Er, Er at 2.8 Å", "note": "The lattice lengths are the unstrained crystal's, and the bare levels the strained film's.", "bare_work_function_eV": 3.38}, "fit": "7 cells of Er(0001) on 3 of NbRh₃(111), with [1-540] along [1-21], in 77.4 Å² and 107 atoms; the film is strained by +0.1% and +0.1% in the plane and −0.1% along its normal", "values": {"work_of_separation_J_per_m2": 4.23, "shortest_distance_across_A": 2.59, "contact_potential_eV": -1.67}, "standard_errors": {}, "definitions": {"work_of_separation_J_per_m2": "The energy to part the interface into two relaxed slabs, with the film still strained.", "shortest_distance_across_A": "The shortest distance between an atom of the substrate and one of the film.", "contact_potential_eV": "The film's work function less the substrate's, on the bare faces that join."}, "search": ["the learned potential PET-MAD, with D3's dispersion, relaxed 32 placings, and has a work of separation of 4.15 J/m² for this one", "NbRh₃ ends, before relaxing and in one cell of its face, in NbRh₃, NbRh₃ at 2.2 Å", "Er ends, before relaxing and in one cell of its face, in Er, Er at 2.8 Å", "the potential has no spin, and was given Y in place of Er"], "other_endings": [], "bonding": "shortest distance across 2.59 Å (Er–Rh, the film's atom first); contacts within 1.17 times their covalent radii and 0.7 Å of both atoms' shortest: Er–Rh 15.5 per nm² at 2.59–2.84 Å, Er–Nb 2.6 per nm² at 2.88–3.31 Å", "structure": {"cell_A": [[0.0, 9.454, 0.0], [-8.188, -4.727, 0.0], [0.0, 0.0, 38.4]], "symbols": "Nb Rh Rh Rh Nb Rh Rh Rh Nb Rh Rh Rh Nb Rh Rh Rh Nb Rh Rh Rh Nb Rh Rh Rh Nb Rh Rh Rh Nb Rh Rh Rh Nb Rh Rh Rh Nb Rh Rh Rh Nb Rh Rh Rh Nb Rh Rh Rh Nb Rh Rh Rh Nb Rh Rh Rh Nb Rh Rh Rh Nb Rh Rh Rh Nb Rh Rh Rh Nb Rh Rh Rh Er Er Er Er Er Er Er Er Er Er Er Er Er Er Er Er Er Er Er Er Er Er Er Er Er Er Er Er Er Er Er Er Er Er Er", "substrate_atoms": 72, "positions_from_the_learned_potential_A": [[-2.73, 1.58, 6.8], [-6.81, 3.93, 6.7], [-5.46, 1.6, 6.7], [-4.11, 3.93, 6.7], [-5.46, 3.15, 8.8], [-1.36, 0.79, 8.9], [-2.73, 3.16, 8.9], [-4.1, 0.79, 8.9], [-5.46, -0.0, 11.12], [-4.09, 2.36, 11.12], [-2.73, -0.0, 11.12], [-6.82, 2.36, 11.12], [-2.72, 1.58, 13.26], [-6.82, 3.93, 13.35], [-5.46, 1.58, 13.32], [-4.1, 3.94, 13.35], [-5.47, 3.17, 15.66], [-1.37, 0.8, 15.57], [-2.73, 3.14, 15.57], [-4.07, 0.81, 15.49], [-5.46, -0.01, 17.45], [-4.16, 2.35, 17.82], [-5.46, 4.74, 17.93], [-6.87, 2.29, 17.79], [-5.46, -3.15, 6.8], [-1.35, 3.93, 6.7], [-8.19, -3.13, 6.7], [-6.84, -0.79, 6.7], [-0.01, 3.15, 8.8], [-4.09, 5.51, 8.9], [-5.46, -1.57, 8.9], [-6.83, -3.94, 8.9], [0.0, 0.0, 11.12], [-6.82, -2.36, 11.12], [-5.46, 4.73, 11.12], [-1.36, 2.36, 11.12], [-5.46, 6.29, 13.26], [-1.36, 3.94, 13.35], [-8.18, -3.15, 13.35], [-6.83, -0.79, 13.32], [-0.01, 3.13, 15.66], [-4.1, 5.52, 15.57], [-5.45, -1.61, 15.48], [-6.81, 5.51, 15.57], [-0.01, 9.45, 17.63], [-6.74, -2.37, 17.8], [-8.14, -0.06, 17.82], [-1.37, 2.36, 17.92], [-8.19, 1.58, 6.8], [-4.08, -0.8, 6.7], [-2.73, 6.33, 6.7], [-1.39, -0.79, 6.7], [-2.73, -1.57, 8.8], [-6.82, 0.79, 8.9], [-0.0, 7.88, 8.9], [-1.37, 5.51, 8.9], [-2.73, 4.73, 11.12], [-1.36, 7.09, 11.12], [0.0, 4.73, 11.12], [-4.09, -2.36, 11.12], [-0.01, 6.31, 13.26], [-4.09, -0.79, 13.32], [-2.73, 6.3, 13.35], [-1.37, -0.79, 13.35], [-2.71, 7.88, 15.66], [-6.86, 0.79, 15.48], [-0.01, 7.87, 15.56], [-1.36, 5.52, 15.57], [-2.73, 4.72, 17.61], [-1.35, 7.08, 17.93], [-2.77, 0.07, 17.81], [-4.07, -2.3, 17.83], [-5.45, -0.05, 31.7], [-3.5, 0.64, 28.93], [-5.46, -0.03, 26.05], [-3.52, 0.64, 23.19], [-5.46, -0.03, 20.36], [-7.79, -2.75, 31.7], [-5.84, -2.06, 28.93], [-7.8, -2.74, 26.05], [-5.84, -2.05, 23.19], [-7.83, -2.64, 20.22], [-4.29, 6.03, 31.7], [-2.34, 6.72, 28.93], [-4.29, 6.04, 26.05], [-2.35, 6.71, 23.19], [-4.37, 6.03, 20.23], [-1.95, -0.72, 31.7], [-8.18, 4.69, 28.93], [-1.95, -0.71, 26.05], [-0.0, 9.42, 23.14], [-2.02, -0.79, 20.22], [-6.62, 3.33, 31.7], [-4.67, 4.02, 28.93], [-6.63, 3.34, 26.05], [-4.67, 4.01, 23.19], [-6.54, 3.33, 20.22], [-3.12, 2.65, 31.7], [-1.17, 3.34, 28.93], [-3.12, 2.67, 26.05], [-1.17, 3.35, 23.19], [-3.07, 2.61, 20.22], [-0.78, 5.36, 31.7], [-7.01, 1.32, 28.93], [-0.78, 5.37, 26.05], [-7.01, 1.31, 23.19], [-0.76, 5.44, 20.23]], "relaxed_positions_A": [[-2.73, 1.58, 6.8], [-6.81, 3.93, 6.7], [-5.46, 1.6, 6.7], [-4.11, 3.93, 6.7], [-5.46, 3.15, 8.8], [-1.36, 0.79, 8.9], [-2.73, 3.16, 8.9], [-4.1, 0.79, 8.9], [-5.46, 0.0, 11.12], [-4.09, 2.36, 11.12], [-2.73, 0.0, 11.12], [-6.82, 2.36, 11.12], [-2.72, 1.58, 13.27], [-6.83, 3.94, 13.35], [-5.46, 1.58, 13.33], [-4.1, 3.94, 13.34], [-5.46, 3.16, 15.69], [-1.36, 0.8, 15.57], [-2.73, 3.14, 15.56], [-4.06, 0.8, 15.5], [-5.45, -0.01, 17.49], [-4.14, 2.33, 17.82], [-5.46, 4.73, 17.93], [-6.85, 2.29, 17.81], [-5.46, -3.15, 6.8], [-1.35, 3.93, 6.7], [-8.19, -3.13, 6.7], [-6.84, -0.79, 6.7], [-0.01, 3.15, 8.8], [-4.09, 5.51, 8.9], [-5.46, -1.57, 8.9], [-6.83, -3.94, 8.9], [0.0, 0.0, 11.12], [-6.82, -2.36, 11.12], [-5.46, 4.73, 11.12], [-1.36, 2.36, 11.12], [-5.46, 6.29, 13.27], [-1.37, 3.94, 13.35], [-8.19, -3.15, 13.35], [-6.83, -0.79, 13.33], [0.0, 3.13, 15.69], [-4.1, 5.52, 15.57], [-5.45, -1.61, 15.5], [-6.81, 5.5, 15.58], [0.0, 9.45, 17.66], [-6.73, -2.37, 17.83], [-8.13, -0.06, 17.82], [-1.36, 2.35, 17.93], [-8.19, 1.58, 6.8], [-4.08, -0.8, 6.7], [-2.73, 6.33, 6.7], [-1.39, -0.79, 6.7], [-2.73, -1.57, 8.8], [-6.82, 0.79, 8.9], [-0.0, 7.88, 8.9], [-1.37, 5.51, 8.9], [-2.73, 4.73, 11.12], [-1.36, 7.09, 11.12], [0.0, 4.73, 11.12], [-4.09, -2.36, 11.12], [-0.01, 6.31, 13.28], [-4.09, -0.79, 13.32], [-2.73, 6.3, 13.35], [-1.37, -0.79, 13.35], [-2.7, 7.88, 15.69], [-6.85, 0.8, 15.5], [-0.01, 7.87, 15.58], [-1.35, 5.52, 15.57], [-2.72, 4.72, 17.61], [-1.34, 7.07, 17.93], [-2.76, 0.06, 17.82], [-4.07, -2.32, 17.83], [-5.46, -0.03, 31.46], [-3.51, 0.65, 28.69], [-5.46, -0.02, 25.8], [-3.52, 0.67, 23.08], [-5.45, -0.03, 20.37], [-7.8, -2.73, 31.46], [-5.85, -2.05, 28.69], [-7.8, -2.72, 25.8], [-5.85, -2.04, 23.08], [-7.84, -2.62, 20.18], [-4.29, 6.04, 31.46], [-2.34, 6.73, 28.69], [-4.29, 6.06, 25.8], [-2.35, 6.75, 23.1], [-4.38, 6.03, 20.17], [-1.95, -0.71, 31.46], [-8.19, 4.7, 28.69], [-1.95, -0.7, 25.8], [-0.0, 9.44, 22.96], [-2.02, -0.82, 20.17], [-6.63, 3.34, 31.46], [-4.68, 4.03, 28.69], [-6.63, 3.36, 25.8], [-4.68, 4.03, 23.1], [-6.49, 3.33, 20.17], [-3.12, 2.67, 31.46], [-1.17, 3.35, 28.69], [-3.12, 2.68, 25.8], [-1.17, 3.38, 23.1], [-3.04, 2.58, 20.16], [-0.78, 5.37, 31.46], [-7.02, 1.33, 28.69], [-0.78, 5.38, 25.8], [-7.03, 1.34, 23.08], [-0.73, 5.46, 20.16]], "largest_force_eV_per_A": 0.041}, "run_times": ["structure search with the learned potential PET-MAD and D3 (107 atoms): 110 s on 16 vCPUs (Intel Xeon).", "r²SCAN+rVV10 relaxation of a slab in our DFT code, 3 runs (35 to 107 atoms): 60 to 544 s each on 16 vCPUs (Intel Xeon).", "r²SCAN+rVV10 single point of a slab in our DFT code, 3 runs (35 to 107 atoms): 79 to 486 s each on 16 vCPUs (Intel Xeon)."]}